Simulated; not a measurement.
{"formula": "CsCe2Br7", "space_group": "Pnma", "property": "refractive index and optical absorption", "method": {"name": "r²SCAN+U by independent particles, moved to HSE06's gap, without excitons, local fields, phonons or spin–orbit coupling", "program": "dft", "known_error": "We have no test on magnets, and in our tests on 54 other crystals with direct gaps over 1.2 eV, it missed the refractive index measured below the gap by 3% on average."}, "notes": ["Spin–orbit coupling, which is left out, splits a partly filled f shell, and may change the gap and this spectrum markedly.", "The onsets share the error of HSE06's gap. We have no test on such magnets, and in our tests on 44 magnetic insulators of 3d metals HSE06 missed the measured gap by 0.7 eV on average.", "The remaining notes are on the crystal's structure and ground state.", "In our tests on UO₂, CeO₂ and CeF₃, the gap in r²SCAN+U was about 1 to 3 eV too narrow (against the measured gaps in Chen and Kaltsoyannis, J. Phys. Chem. C 126, 11426, 2022; Lukens et al., Chemical Science, 2023; and Itoh et al., Journal of Luminescence, 2009).", "r²SCAN+U can choose the wrong magnetic order, or give one to a crystal that really has none."], "caution": "Some of these results are doubtful; see the notes after them.", "structure": {"cell": {"a": 14.091, "b": 7.636, "c": 13.926}, "sites": [["Cs", "4c", 0.0494, 0.25, 0.192], ["Ce", "4c", 0.2372, 0.25, 0.5381], ["Ce", "4c", 0.251, 0.25, 0.8397], ["Br", "4c", 0.3988, 0.25, 0.6849], ["Br", "8d", 0.1152, 0.0099, 0.4195], ["Br", "8d", 0.1275, 0.01, 0.9579], ["Br", "8d", 0.1742, 0.0035, 0.691]], "relaxed_in": "r²SCAN+U (U = 1 eV on Ce)", "starting_structure": "a measured one from the Crystallography Open Database"}, "values": {"refractive_index_at_long_wavelengths": 1.74, "electronic_permittivity": 3.02, "refractive_index_at_589_nm": 1.76, "refractive_index_at_589_nm_by_polarisation": {"along a": 1.74, "along b": 1.77, "along c": 1.77}, "birefringence_at_long_wavelengths": 0.031, "birefringence_at_589_nm": 0.034, "abbe_number": 42, "onset_of_direct_absorption_at_1_per_μm_eV": 4.35, "onset_above_band_gap_eV": 0.01, "onset_of_direct_absorption_at_10_per_μm_eV": 5.82, "direct_absorption_at_589_nm_per_μm": 0, "efficiency_of_an_ideal_solar_cell_0.5_μm_thick_by_direct_absorption_percent": 0.0}, "ground_state": {"method": "r²SCAN+U", "program": "dft", "energy_above_hull_meV_per_atom": 0, "magnetic_order": "ferromagnetic", "kind_of_order_is_decided_in_this_method": false}, "notes_on_the_results": {"notes": ["Every transition is moved up by 2.43 eV, which makes the least direct gap 4.34 eV, as in HSE06. That is also its band gap.", "The transition across r²SCAN+U's least direct gap, at Γ, is forbidden or nearly so: its Kane energy 2|p|²/m is under 0.01 eV. The first transition at that point whose mean Kane energy is 1 eV or more lies 2.15 eV higher.", "Some polarisation reaches 1 per μm at 4.34 eV, but from 4.62 to 5.51 eV none does, and only at 5.64 eV do they all. By axis, it is first reached at 5.64 eV along a, 4.42 eV along b and 4.34 eV along c. In between, the strongest absorption falls back to 0.00 per μm, at 4.79 eV.", "Up to 11 eV, the mean ε₂, smoothed by 0.1 eV, has peaks of 0.64 at 5.9 eV, 1.2 at 6.7 eV and 5.7 at 9.4 eV.", "The shift exceeds the gap that it corrects, so the strength of the absorption near the edge is uncertain. Where that absorption is strong, the index is uncertain too, even at long wavelengths. In a magnet one shift for all transitions is crude, and those within an ion's own shell, which colour many such crystals, are missing. r²SCAN+U misplaces the f levels of Ce, so the transitions from or to them are unreliable.", "A weaker band lies below the main absorption, and the onset at 1 per μm may be either's.", "The remaining notes are on the crystal's structure and ground state.", "The magnetic order is undecided, since the lowest states are too close to rank with confidence."]}, "run_times": {"this_property": ["HSE06 single point with band energies (40 atoms, 4 k-points, bands at 6 k-points, spin-polarised): 84 min on 32 vCPUs (AMD EPYC).", "r²SCAN+U single point with independent-particle optics (40 atoms, 24 k-points, 347 empty bands, k·p interpolation between the k-points, spin-polarised): 47 min on 32 vCPUs (AMD EPYC).", "r²SCAN+U single point with independent-particle optics (40 atoms, 24 k-points, 1 k-point for the optics, 179 empty bands, spin-polarised): 8.9 min on 16 vCPUs (AMD EPYC).", "Together these used 73 vCPU-hours."]}}